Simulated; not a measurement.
{"material": "AlN with Zn on 16.7% of the cation sites and Hf on 16.7% of the cation sites, as a (0001) film at +3% biaxial strain", "series": ["AlN with 8 X on cation sites and 8 Hf on cation sites, in a cell of 48 formula units, as a film at +3% strain: the element X changes", "AlN with 8 Zn on cation sites and 8 X on cation sites, in a cell of 48 formula units, as a film at +3% strain: the element X changes", "AlN with n Zn on cation sites and n Hf on cation sites, in a cell of 48 formula units, as a film at +3% strain: the number n changes", "AlN with 8 Zn on cation sites and 8 Hf on cation sites, in a cell of 48 formula units, as a film: the strain changes"], "method": "Plane-wave PAW DFT in our DFT code, with static nuclei, in a neutral periodic cell of 48 formula units, Al32Zn8Hf8N48. Structures were searched with the learned potential PET-MAD, which also proposed the steps, and relaxed on r²SCAN+rVV10's forces at the k-point (¼, ¼, ¼). Values in r²SCAN, PBEsol and LDA are each relaxed again in that functional, on its own lattice, and HSE06's are single points on the r²SCAN+rVV10 structures. Energies, gaps and charges are taken on four k-points that include Γ, after a search for lower electronic states, which also tries spin in the main method, and in the others if the gap is narrow. A gap is between the last filled and the first empty level there, a defect's included. The smooth cutoff is centred at 570 eV, or 510 eV in HSE06. The film is a bulk cell with no surfaces, whose plane is held at this strain from the same composition's stress-free wurtzite phase (positive is tensile). Its height is free. The cations are in one fixed quasi-random arrangement. Coordinations are Hoppe's effective ones, with their weighted bond lengths. The dopants' and vacancies' sites aren't searched again in the reversed state, so it can differ in energy. Uniform reversal is a climbing elastic band on which the columns of atoms along c are held in step. The atoms are otherwise free. A barrier is its top over the starting state. That top wasn't tested for a second unstable direction, so a lower way may lie beside it. The polarisation is half the charge that a reversal moves along c, by Berry phases. Those phases, and the images' and the reversed state's energies, are at (¼, ¼, ¼). The steepest slope is the field along c at which the band's own path would run downhill throughout. Nothing is relaxed in a field, so it only estimates the intrinsic coercive field. Real films switch by nuclei and moving walls, at lower fields. The free path holds no atoms, and its barrier depends on the cell's size. It was searched with PET-MAD, on which its way between the saddles rests. The other methods have only the saddle that is highest in the main one.", "known_errors": ["The checks against measurements give mean differences, for r²SCAN+rVV10 unless another method is named. Our marks were set beforehand. A value's is in brackets, and changes between compositions or stresses have to be within 50% of their size, with 80% going the right way.", "The polarisation, against the remanent one of AlScN, AlBN, AlYN, AlGdN, GaScN and ZnMgO films: 7% off on 15 values (mark 10%); the changes are 37% off; 6 of 6 go the right way. This met our marks.", "The steepest slope of a uniform reversal's energy against its polarisation, in stress-free cells, against alloy films' coercive fields: 4.0 times as large on 9 values (mark 50%). This missed our marks. In clamped AlScN it's 6 times. Films switch by nuclei and moving walls.", "That slope's relative changes, against those of coercive fields: the changes are 39% off; 12 of 14 go the right way. This met our marks.", "Barriers have no measured values. Other dopants weren't checked, nor the effects of vacancies.", "VASP's r²SCAN+rVV10 differs by 1% on 6 barriers (of 228 meV per formula unit on average).", "In undoped crystals, on 24 barriers (of 409 meV per formula unit on average), the differences from the RPA are 3% for r²SCAN+rVV10, 4% for r²SCAN, 8% for PBEsol, 4% for LDA and 2% for HSE06.", "The free path is searched twice, the second time harder, and the lower sound one is kept. ", "Our DFT code warns that the Berry phases' mesh is coarse, but 2×2×4 k-points changed 7 polarisations by 0.2% at most.", "Another quasi-random arrangement of the dopants changed 12 uniform barriers by 4% on average, and 19 meV per formula unit at most."], "starting_state": {"r²SCAN+rVV10": {"a_A": 3.31, "c_A": 4.899, "c_over_a": 1.48, "mean_u": 0.4009, "least_and_most_buckling_of_a_column_A": [0.27, 0.59], "volume_per_cation_site_A3": 23.24, "by_element": {"Al": {"coordination": 3.9, "bond_A": 1.921, "bader_charge_e": 2.49}, "Zn": {"coordination": 3.9, "bond_A": 2.064, "bader_charge_e": 1.09}, "Hf": {"coordination": 4.1, "bond_A": 2.071, "bader_charge_e": 2.35}, "N": {"coordination": 3.8, "bond_A": 1.96, "bader_charge_e": -2.24}}, "mean_stress_in_the_plane_GPa": 9.2}, "gap_eV": {"r²SCAN+rVV10": 2.36, "HSE06": 3.2}}, "uniform_reversal": {"by the layered hexagonal structure": {"motion": "Each buckled layer flattens, and buckles the other way.", "barrier_meV_per_formula_unit": {"r²SCAN+rVV10": 147.6, "r²SCAN": 156.1, "PBEsol": 121.2, "LDA": 120.3, "HSE06": 155.2}, "polarisation_uC_per_cm2": {"r²SCAN+rVV10": 102.6, "r²SCAN": 103.4, "PBEsol": 100.6, "LDA": 101.3}, "steepest_slope_as_a_field_there_and_back_MV_per_cm": {"r²SCAN+rVV10": [16.3, 15.7], "r²SCAN": [16.9, 16.3], "PBEsol": [13.7, 13.3], "LDA": [13.9, 13.4]}, "reversed_state's_energy_meV_per_formula_unit": {"r²SCAN+rVV10": -6.9, "r²SCAN": -6.8, "PBEsol": -6.6, "LDA": -6.8}, "r²SCAN+rVV10": {"anions'_mean_travel_against_the_cations_A": 0.972, "effective_charge_of_an_anion_over_that_travel_e": -3.06, "images": {"charge_switched_uC_per_cm2": [0.0, 8.0, 18.7, 32.2, 49.9, 72.6, 99.7, 129.2, 152.8, 171.6, 186.2, 197.2, 205.2], "energy_meV_per_formula_unit": [0.0, 8.3, 31.3, 63.0, 99.4, 132.7, 147.5, 130.4, 95.0, 56.7, 23.5, 1.0, -6.9], "largest_force_left_eV_per_A": 0.06}}, "top": {"r²SCAN+rVV10": {"a_A": 3.31, "c_A": 4.445, "c_over_a": 1.343, "mean_u": 0.4976, "least_and_most_buckling_of_a_column_A": [-0.01, 0.03], "volume_per_cation_site_A3": 21.09, "by_element": {"Al": {"coordination": 3.9, "bond_A": 1.909, "bader_charge_e": 2.52}, "Zn": {"coordination": 4.0, "bond_A": 2.025, "bader_charge_e": 1.13}, "Hf": {"coordination": 4.5, "bond_A": 2.062, "bader_charge_e": 2.34}, "N": {"coordination": 4.0, "bond_A": 1.947, "bader_charge_e": -2.25}}, "mean_stress_in_the_plane_GPa": -9.2}, "gap_eV": {"r²SCAN+rVV10": 1.1, "HSE06": 1.93}}}}, "lowest_free_path_found": {"search": "PET-MAD relaxed 10 paths, towards 1 reversed state. The one that was kept, by its r²SCAN+rVV10 top, began as the route by the layered hexagonal structure, taken by single columns. It has 15 high summits in PET-MAD, of which r²SCAN+rVV10 refined 1.", "barrier_meV_per_formula_unit": {"r²SCAN+rVV10": 58.2, "r²SCAN": 57.0, "PBEsol": 54.6, "LDA": 56.1, "HSE06": 56.3}, "r²SCAN+rVV10": {"barrier_eV_per_cell": 2.79, "barrier_over_the_lowest_uniform_one": 0.39, "columns_at_the_top": {"under a fifth of the way": 7, "on their way": 1, "over four fifths of the way": 16}}, "top": {"r²SCAN+rVV10": {"a_A": 3.31, "c_A": 4.886, "c_over_a": 1.476, "mean_u": 0.5322, "least_and_most_buckling_of_a_column_A": [-0.59, 0.54], "volume_per_cation_site_A3": 23.18, "by_element": {"Al": {"coordination": 3.9, "bond_A": 1.912, "bader_charge_e": 2.5}, "Zn": {"coordination": 3.9, "bond_A": 2.06, "bader_charge_e": 1.09}, "Hf": {"coordination": 4.2, "bond_A": 2.08, "bader_charge_e": 2.37}, "N": {"coordination": 3.8, "bond_A": 1.954, "bader_charge_e": -2.24}}, "mean_stress_in_the_plane_GPa": 7.0}, "gap_eV": {"r²SCAN+rVV10": 2.04, "HSE06": 2.86}}}, "changes": {"from": "AlN with Zn on 16.7% of the cation sites and Hf on 16.7% of the cation sites, as a (0001) film at 0% biaxial strain", "the barrier to uniform reversal by the layered hexagonal structure, in meV per formula unit": {"r²SCAN+rVV10": -169.3, "r²SCAN": -166.1, "PBEsol": -163.0, "LDA": -169.7, "HSE06": -166.8, "methods_agree_on_the_sign": "yes"}, "the barrier on the lowest free path found, in meV per formula unit": {"r²SCAN+rVV10": -16.3, "r²SCAN": -14.4, "PBEsol": -17.6, "LDA": -18.8, "HSE06": -13.8, "methods_agree_on_the_sign": "yes"}, "the polarisation that reverses by the layered hexagonal structure, in μC/cm²": {"r²SCAN+rVV10": -17.9, "r²SCAN": -17.2, "PBEsol": -19.0, "LDA": -19.9, "methods_agree_on_the_sign": "yes"}}, "r²SCAN+rVV10_structure_at_the_top_by_the_layered_hexagonal_structure": {"cell_A": [[9.93, 0.0, 0.0], [0.0, 11.466, 0.0], [0.0, 0.0, 8.891]], "fractional_positions": {"Al": "0.9943 0.0104 0.9755; 0.1627 0.2456 0.9780; 0.9980 0.1642 0.2298; 0.9893 0.0055 0.4769; 0.1613 0.2464 0.4753; 0.9990 0.1675 0.7227; 0.1633 0.4090 0.7243; 0.9982 0.6748 0.2308; 0.1661 0.9330 0.2299; 0.9960 0.4993 0.4816; 0.9903 0.6688 0.7213; 0.1630 0.9335 0.7217; 0.3298 0.1663 0.2331; 0.5020 0.4054 0.2262; 0.5038 0.2439 0.4809; 0.3382 0.4955 0.9671; 0.5060 0.7507 0.9486; 0.4986 0.9251 0.2269; 0.5109 0.7547 0.5001; 0.5013 0.9210 0.7253; 0.8315 0.2423 0.9626; 0.6655 0.1574 0.2323; 0.6687 0.9952 0.4767; 0.8302 0.2430 0.4899; 0.6688 0.1578 0.7188; 0.8331 0.4118 0.7212; 0.6632 0.4986 0.9534; 0.8342 0.9245 0.2167; 0.6685 0.4999 0.4982; 0.8312 0.7581 0.4827; 0.6749 0.6685 0.7272; 0.8323 0.9210 0.7364", "Zn": "0.1662 0.4097 0.2298; 0.3368 0.0018 0.9731; 0.3412 0.0084 0.4795; 0.3266 0.1609 0.7198; 0.5046 0.4105 0.7256; 0.3367 0.6668 0.7253; 0.6631 0.9940 0.9763; 0.8278 0.7589 0.9697", "Hf": "0.0025 0.4973 0.9735; 0.1683 0.7627 0.9643; 0.1658 0.7591 0.4841; 0.4983 0.2454 0.9633; 0.3411 0.6662 0.2200; 0.3371 0.4895 0.4886; 0.8290 0.4076 0.2343; 0.6733 0.6702 0.2201", "N": "0.9982 0.0045 0.2252; 0.1572 0.2425 0.2268; 0.9943 0.1680 0.4782; 0.1508 0.4127 0.4902; 0.9956 0.0055 0.7242; 0.1558 0.2502 0.7238; 0.9959 0.1724 0.9715; 0.1777 0.4114 0.9600; 0.9973 0.5121 0.2259; 0.1607 0.7597 0.2246; 0.9918 0.6619 0.4778; 0.1519 0.9289 0.4735; 0.9948 0.5015 0.7265; 0.1539 0.7588 0.7231; 0.9974 0.6707 0.9724; 0.1535 0.9317 0.9752; 0.3335 0.0008 0.2313; 0.5064 0.2440 0.2250; 0.3325 0.1865 0.4562; 0.5175 0.4087 0.4634; 0.3329 0.9898 0.7192; 0.5081 0.2407 0.7210; 0.3212 0.1705 0.9948; 0.5025 0.4242 0.9857; 0.3414 0.4903 0.2243; 0.5063 0.7624 0.2232; 0.3477 0.6702 0.4665; 0.5096 0.9104 0.4775; 0.3273 0.4942 0.7242; 0.5126 0.7505 0.7233; 0.3443 0.6615 0.9799; 0.4986 0.9059 0.9713; 0.6668 0.9975 0.2417; 0.8304 0.2348 0.2276; 0.6686 0.1638 0.4767; 0.8330 0.4137 0.4796; 0.6688 0.9976 0.7087; 0.8314 0.2493 0.7214; 0.6764 0.1631 0.9720; 0.8225 0.4079 0.9726; 0.6576 0.4940 0.2248; 0.8453 0.7610 0.2417; 0.6694 0.6633 0.4764; 0.8355 0.9185 0.4751; 0.6785 0.5039 0.7238; 0.8333 0.7538 0.7094; 0.6633 0.6601 0.9706; 0.8413 0.9237 0.9747"}}, "run_times": ["one route's r²SCAN+rVV10 relaxations and elastic bands in our DFT code, with starts and steps from PET-MAD (96 atoms): 644 s on 8 vCPUs (AMD EPYC 9755).", "a search for paths with PET-MAD, and its r²SCAN+rVV10 saddles in our DFT code, 2 runs (96 atoms): 2,906 to 3,899 s each on 16 vCPUs (AMD EPYC 9755, Intel Xeon).", "r²SCAN+rVV10 single points in our DFT code, with a search for lower electronic states and Bader charges (96 atoms): 582 s on 8 vCPUs (AMD EPYC 9755).", "the phases, bands and saddle relaxed again in r²SCAN, in our DFT code, with steps from PET-MAD (96 atoms): 550 s on 8 vCPUs (AMD EPYC 9755).", "r²SCAN single points in our DFT code, with a search for lower electronic states (96 atoms): 236 s on 8 vCPUs (AMD EPYC 9755).", "the phases, bands and saddle relaxed again in PBEsol, in our DFT code, with steps from PET-MAD (96 atoms): 467 s on 8 vCPUs (AMD EPYC 9755).", "PBEsol single points in our DFT code, with a search for lower electronic states (96 atoms): 59 s on 8 vCPUs (AMD EPYC 9755).", "the phases, bands and saddle relaxed again in LDA, in our DFT code, with steps from PET-MAD (96 atoms): 362 s on 8 vCPUs (AMD EPYC 9755).", "LDA single points in our DFT code, with a search for lower electronic states (96 atoms): 287 s on 8 vCPUs (AMD EPYC 9755).", "HSE06 single points in our DFT code, with a search for lower electronic states (96 atoms): 60 s on one H100.", "r²SCAN+rVV10 single points in our DFT code, with a search for lower electronic states and Berry phases (96 atoms): 652 s on 8 vCPUs (AMD EPYC 9755).", "r²SCAN single points in our DFT code, with a search for lower electronic states and Berry phases (96 atoms): 587 s on 8 vCPUs (AMD EPYC 9755).", "PBEsol single points in our DFT code, with a search for lower electronic states and Berry phases (96 atoms): 112 s on 8 vCPUs (AMD EPYC 9755).", "LDA single points in our DFT code, with a search for lower electronic states and Berry phases (96 atoms): 112 s on 8 vCPUs (AMD EPYC 9755)."]}